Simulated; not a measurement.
{"formula": "Mn3Ni4Zn", "space_group": "R-3m", "property": "relaxed structure and formation energy", "method": {"name": "r²SCAN", "program": "dft", "known_error": "On magnetic metals in our tests, it missed measured formation enthalpies by 0.08 eV per atom and volumes by 2% on average. Its competing phases and elements may have used any of our builds. Put on one zero, their energies agreed within 0.13 meV per atom in nine of ten, but about one magnetic run in fifty ended in another state."}, "notes": ["A learned potential took the relaxation's first steps, and DFT finished it. No distortion of lower symmetry was looked for, except any that an order of spins or orbitals brings, so the crystal may be unstable against one.", "The hull is built from a list of measured and predicted phases of these elements, in the same method. Most of those were relaxed by a learned potential and then loosely by DFT, which in a few left the potential's cell as it was.", "In our tests the cohesive energies of 22 transition metals missed by 0.4 eV per atom on average, and a compound carries its elements' errors in proportion.", "The states at the Fermi level are averaged over about 0.1 eV.", "A label such as Mn1 counts that element's sites, in the structure's order.", "The formation energy is relative to antiferromagnetic δ-Mn (lower in r²SCAN than its usual form), ferromagnetic fcc Ni and hcp Zn.", "Our list of phases has no other structure of this formula, so none was compared.", "r²SCAN can give a metal moments that are too large, or that the real one lacks, and can choose the wrong order.", "r²SCAN's large moments on Mn made several metals' volumes over 5% too large in our tests."], "values": {"formation_energy_eV_per_atom": -0.282, "energy_above_hull_meV_per_atom": 4, "cohesive_energy_eV_per_atom": 4.0, "band_gap_eV": 0.0, "states_at_fermi_level_per_eV_per_atom": 0.35, "unenhanced_sommerfeld_coefficient_mJ_per_K2_per_mol_of_atoms": 0.81, "density_g_per_cm3": 7.92, "volume_Å3_per_atom": 12.19, "magnetic_order": "ferromagnetic", "kind_of_order_is_decided_in_this_method": true, "net_moment_μB_per_formula_unit": 14.7, "dimensions_of_bonding": 3, "is_polar": false, "nearest_neighbours_Å": {"Mn–Ni": 2.49, "Ni–Zn": 2.52}, "neighbours": {"Mn1": "8 Ni at 2.50 Å and 6 Mn at 2.92 Å", "Mn2": "8 Ni (3 at 2.49, 1 at 2.50 and 4 at 2.53 Å), 3 Zn at 2.88 Å and 3 Mn at 2.92 Å", "Ni1": "5 Mn (3 at 2.49 and 2 at 2.50 Å), 3 Zn at 2.52 Å and 6 Ni (3 at 2.90 and 3 at 2.92 Å)", "Ni2": "7 Mn (3 at 2.50 and 4 at 2.53 Å), 1 Zn at 2.53 Å and 6 Ni (3 at 2.88 and 3 at 2.90 Å)", "Zn": "8 Ni (6 at 2.52 and 2 at 2.53 Å) and 6 Mn at 2.88 Å"}, "lowest_mixture_of_other_formulas": [{"formula": "MnNi", "space_group": "Pm-3m", "share_of_atoms": 0.5, "formation_energy_eV_per_atom": -0.292, "structure_is_from": "the Materials Project"}, {"formula": "MnNi2Zn", "space_group": "Fm-3m", "share_of_atoms": 0.5, "formation_energy_eV_per_atom": -0.28, "structure_is_from": "the Materials Project"}], "energy_above_that_mixture_meV_per_atom": 4}, "structure": {"cell": {"a": 4.097, "c": 20.12}, "sites": [["Mn", "3a", 0, 0, 0], ["Mn", "6c", 0, 0, 0.2485], ["Ni", "6c", 0, 0, 0.124], ["Ni", "6c", 0, 0, 0.3742], ["Zn", "3b", 0, 0, 0.5]], "relaxed_in": "r²SCAN", "before_relaxation": {"source": "a calculated one from the Alexandria database", "space_group": "R-3m", "cell": {"a": 4.107, "c": 20.179}, "sites": [["Mn", "3a", 0, 0, 0], ["Mn", "6c", 0, 0, 0.2485], ["Ni", "6c", 0, 0, 0.1235], ["Ni", "6c", 0, 0, 0.3736], ["Zn", "3b", 0, 0, 0.5]]}}, "run_times": {"relaxation_and_ground_state": ["The learned potential PET-OMat, first guess at the structure, which DFT may not use (8 atoms): 10 s on 4 vCPUs (AMD EPYC).", "r²SCAN single point, 10 runs (spin-polarised): from 7 s (8 atoms, 108 k-points) to 55 s (8 atoms, 864 k-points) on 4 vCPUs (Intel Xeon), summing to 4.1 min.", "r²SCAN single point, 7 runs (spin-polarised): from 15 s (16 atoms, 196 k-points, light settings) to 37 s (16 atoms, 484 k-points) on 16 vCPUs (Intel Xeon), summing to 2.4 min.", "r²SCAN relaxation, 5 runs (spin-polarised): from 7 s (8 atoms, 500 k-points, 5 steps) to 92 s (16 atoms, 224 k-points, 9 steps) on 16 vCPUs, summing to 4.2 min.", "r²SCAN single point with band energies (8 atoms, 864 k-points, bands at 213 k-points, spin-polarised): 22 s on 16 vCPUs (Intel Xeon).", "r²SCAN single point with band energies (8 atoms, 864 k-points, bands at 8 k-points, spin-polarised): 53 s on 4 vCPUs (Intel Xeon).", "Together these used 2.2 vCPU-hours."]}}